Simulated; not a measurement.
{"formula": "BaCa3Ni", "space_group": "Pm-3m", "property": "plasma frequency and Fermi velocity", "method": {"name": "r²SCAN", "program": "The DFT code and BoltzTraP2 26.3.1", "known_error": "In our tests on 28 metals, its plasma frequencies missed the measured ones by 13% in the median and were mostly too high, most of all in the magnets Fe and FeSn, at 1.7 and 2.6 times the measured."}, "notes": ["BoltzTraP2 interpolated the bands from 280 irreducible k-points. The sums over the Fermi surface are at 300 K, without spin–orbit coupling. The plasma frequency is Drude's, unscreened. All electrons are taken to have one mean free path λ, which isn't calculated. Correlations that make electrons heavier are left out.", "These are the figures of the magnetic order that is given, and can change much with that order.", "The remaining notes are on the crystal's structure and ground state.", "r²SCAN can give a metal moments that are too large, or that the real one lacks, and can choose the wrong order."], "values": {"plasma_frequency_eV": 2.48, "rms_fermi_velocity_1e5_m_per_s": 3.87, "resistivity_times_mean_free_path_1e-16_ohm_m2": 33.5, "spin_polarisation_of_current_percent": 2}, "structure": {"cell": {"a": 5.72}, "sites": [["Ba", "1a", 0, 0, 0], ["Ca", "3c", 0, 0.5, 0.5], ["Ni", "1b", 0.5, 0.5, 0.5]], "relaxed_in": "r²SCAN", "starting_structure": "a calculated one from the Alexandria database"}, "ground_state": {"method": "r²SCAN", "program": "dft", "energy_above_hull_meV_per_atom": 40, "magnetic_order": "ferromagnetic"}, "notes_on_the_results": {"notes": ["The mean plasma frequency is 1.77 eV for the majority spin and 1.73 eV for the minority spin, which add in squares. In these sums the two spins have 0.19 and 0.39 states per eV and atom, with root-mean-square velocities of 4.81 and 3.31 × 10⁵ m/s. With one relaxation time, the current's spin polarisation is 2%, in favour of the majority spin."]}, "run_times": {"this_property": ["r²SCAN single point with band energies, 2 runs (5 atoms, 500 k-points, spin-polarised): 26 s (bands at 55 k-points) and 32 s (bands at 28 k-points) on 4 vCPUs (AMD EPYC).", "r²SCAN single point with band energies, 5 runs (5 atoms, 500 k-points, spin-polarised): from 13 s (bands at 140 k-points) to 17 s (bands at 280 k-points) on 16 vCPUs (AMD EPYC), summing to 79 s.", "BoltzTraP2, band interpolation and Boltzmann transport, 4 runs (5 atoms): from 6 s (9 bands, 28 irreducible k-points) to 7 s (10 bands, 280 irreducible k-points) on 4 vCPUs (AMD EPYC), summing to 25 s.", "Together these used 27 vCPU-minutes."]}}